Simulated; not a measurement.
{"material": "amorphous Sb₃₄Ge₂₉Te₃₇", "family": "selector and phase-change alloys", "design": {"base": "Ge", "second": "Te", "second_percent": 37, "third": "Sb", "third_percent": 34, "fourth": null, "fourth_percent": 0}, "nominal_atomic_percent": {"Ge": 29.0, "Sb": 34.0, "Te": 37.0}, "method": "A learned potential (a NEP) cooled 6 melts of about 100 atoms (starting temperature 1200 K) at 0.7 K/ps, under 0.3 GPa, and another, PET-MAD, annealed them. r²SCAN+rVV10 then relaxed each glass's atoms and volume at 0 K. The melts were cooled under a load, which was chosen to bring six trial glasses near their measured densities. So fast a quench leaves more disorder than a real glass has, and the composition may really crystallise or unmix. The cells were relaxed in r²SCAN+rVV10 at one k-point, without spin, first by VASP and then more tightly by our DFT code, which moved a cell's atoms by up to 0.59 Å. The density, the neighbours, the spectrum and HSE06's levels are our DFT code's, of the cells as it left them. The moduli, the formation energy and any dielectric constant are VASP's, of the cells as VASP had left them. A cell counts as relaxed if no force is over 0.15 eV/Å. A learned potential proposes how the ions follow a strain or a field, and directions in which it slides are pinned. That can leave one cell's modulus a fifth too high. The moduli are Voigt's averages, an upper bound. Neighbours are counted within 0.4 Å of the sum of their covalent radii but not across four-membered rings, and their means are over the atoms. The mean bond length averages each kind of bond's median. The formation energy is from the elements' crystals and molecules, whose runs had their own cutoff and k-meshes, with no correction. The electrons' responses are plain r²SCAN's. The spectrum is our DFT code's, of independent electrons on a 2×2×2 mesh, with the empty bands raised by HSE06's shift. Tauc's line is fitted where α is 100,000 to 400,000 per cm. The index is at 1550 nm, from that spectrum alone. The index leaves out the defects' absorption, below the Tauc gap or under 0.25 eV in r²SCAN. A nearly gapless cell's index can be a fifth from the others'. In plain r²SCAN the mean gap of the cells is 0.40 eV at Γ, but 0.16 eV on the spectrum's mesh, so a gap at Γ can overstate a cell's band gap.", "check_against_measurements": {"summary": "Against measurements on chalcogenide films and glasses, this method's mean error, and its root-mean-square error in a change, were: density 3% low and 4% (32 cases, and 1 with no value); Young's modulus 14% low and 20% (32 cases); index 7% high and 11% (18 cases); dielectric constant κ 4% high and 24% (8 cases, and 2 with no value); Tauc gap 22% low and 29% (27 cases). Over amorphous materials of all sorts, they were 1% high and 2% for 50 bond lengths, and 1% high and 13% for 53 coordination numbers. Between like materials the Tauc gap did no better than predicting no change. There were too few cases to judge dielectric constant κ. No formation energy or thermal conductivity was compared. The check didn't have our DFT code's relaxation, spectra and levels, so the errors with those are untested.", "properties": {"density": {"bar": "met", "least_change_taken_as_resolved": "10%"}, "Young's modulus": {"bar": "missed, with an error in a change of 20%, against a bar of 13% and 44% for predicting no change", "least_change_taken_as_resolved": "22%"}, "refractive index": {"bar": "missed, with an error in a change of 11%, against a bar of 3.5% and 22% for predicting no change", "least_change_taken_as_resolved": "13%"}, "mean bond length": {"bar": "missed, with an error in a change of 2.7% among films, against a bar of 2% and 22% for predicting no change", "least_change_taken_as_resolved": "4%"}, "mean coordination number": {"bar": "missed, with an error in a change of 13% (15% among films), against a bar of 10% and 69% for predicting no change", "least_change_taken_as_resolved": "17%"}}, "failed": {"Tauc gap, between like materials": "an error in a change of 29%, against a bar of 9% and 24% for predicting no change"}}, "density_g_per_cm3": {"mean": 5.771, "standard_error": 0.01, "cells": 6}, "youngs_modulus_gpa": null, "refractive_index": null, "tauc_gap_ev": {"mean": 0.419, "standard_error": 0.04, "cells": 6}, "mean_coordination": {"mean": 3.013, "standard_error": 0.02, "cells": 6}, "mean_bond_length_angstrom": {"mean": 2.748, "standard_error": 0.003, "cells": 6}, "formation_energy_ev_per_atom": {"mean": 0.077, "standard_error": 0.002, "cells": 6}, "reuss_lower_bound_on_youngs_modulus_gpa": null, "neighbours": {"Ge": {"Ge": {"number": 0.954, "median_distance_angstrom": 2.493}, "Sb": {"number": 1.006, "median_distance_angstrom": 2.694}, "Te": {"number": 1.759, "median_distance_angstrom": 2.688}}, "Sb": {"Ge": {"number": 0.858, "median_distance_angstrom": 2.694}, "Sb": {"number": 1.284, "median_distance_angstrom": 2.912}, "Te": {"number": 1.01, "median_distance_angstrom": 2.88}}, "Te": {"Ge": {"number": 1.378, "median_distance_angstrom": 2.688}, "Sb": {"number": 0.928, "median_distance_angstrom": 2.88}, "Te": {"number": 0.027, "median_distance_angstrom": 2.921}}}, "spectrum": {"note": "Near and below the gap it includes the defect states that so fast a quench leaves. There one cell's transition can dominate, and so coarse a mesh can exaggerate it. Points that those lowest transitions dominate are left out.", "photon_energy_ev": [0.9, 1.4, 1.9, 2.4, 2.9, 3.4], "epsilon_2": [11.593, 17.748, 20.855, 21.364, 20.175, 17.846]}, "each_cells_hse06_gap_between_levels_at_gamma_ev": [0.506, 0.615, 0.39, 0.54, 0.86, 0.525], "hse06_shift_of_the_spectrum_ev": 0.223, "each_cells_refractive_index": [5.047, null, 5.287, null, 5.203, 5.272], "notes_on_the_results": {"why_null": "Values of refractive_index and each_cells_refractive_index that aren't known to be sound are left out. Values of youngs_modulus_gpa and reuss_lower_bound_on_youngs_modulus_gpa that aren't known to be sound are left out.", "remarks": ["Cell 1 gave no response to a field. The electrons didn't reach self-consistency.", "Cell 2 gave no response to a field. As VASP had left it, its gap in r²SCAN is under 0.25 eV on the spectrum's finer mesh, which is too narrow for a finite field, and its response is left out.", "Cell 3 gave no response to a field. As VASP had left it, its gap in r²SCAN is under 0.25 eV, which is too narrow for a finite field.", "Cell 4 gave no response to a field. As VASP had left it, its gap in r²SCAN is under 0.25 eV on the spectrum's finer mesh, which is too narrow for a finite field, and its response is left out.", "HSE06's highest filled and lowest empty levels at Γ may be a defect's.", "HSE06's shift is how much further apart it puts the six levels on each side of the gap, on average, than r²SCAN does.", "Tauc's line is fitted to the cells' mean r²SCAN spectrum of independent electrons, raised by HSE06's shift, where α is 100,000 to 400,000 cm⁻¹.", "The cells that have a spectrum have a mean density of 5.771 g/cm³."]}, "run_times": ["melt and quench on a learned NEP in LAMMPS, and an anneal on PET-MAD-S 1.6, 6 runs (100 atoms): 692 to 1,111 s each on 4 vCPUs (AMD EPYC, Intel Xeon).", "r²SCAN+rVV10 relaxation in our DFT code, 6 runs (100 atoms): 57 to 95 s each on 8 vCPUs (AMD EPYC).", "r²SCAN optical spectrum and HSE06 levels in our DFT code, 6 runs (100 atoms): 121 to 206 s each on 16 vCPUs (AMD EPYC, Intel Xeon)."]}